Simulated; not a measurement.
{"formula": "Ti6ZnBi", "space_group": "Pm-3", "property": "plasma frequency and Fermi velocity", "method": {"name": "r²SCAN", "program": "The DFT code and BoltzTraP2 26.3.1", "known_error": "In our tests on 28 metals, its plasma frequencies missed the measured ones by 13% in the median and were mostly too high, most of all in the magnets Fe and FeSn, at 1.7 and 2.6 times the measured."}, "notes": ["BoltzTraP2 interpolated the bands from 2613 irreducible k-points. The sums over the Fermi surface are at 300 K, without spin–orbit coupling, averaged over magnetic domains. The plasma frequency is Drude's, unscreened. All electrons are taken to have one mean free path λ, which isn't calculated. Correlations that make electrons heavier are left out.", "These are the figures of the magnetic order that is given, and can change much with that order.", "The remaining notes are on the crystal's structure and ground state.", "r²SCAN can give a metal moments that are too large, or that the real one lacks, and can choose the wrong order."], "caution": "The crystal's structure or ground state is in some doubt; see the notes after the results.", "structure": {"cell": {"a": 5.194}, "sites": [["Ti", "6f", 0.2401, 0, 0.5], ["Zn", "1a", 0, 0, 0], ["Bi", "1b", 0.5, 0.5, 0.5]], "relaxed_in": "r²SCAN", "starting_structure": "a calculated one from the Open Quantum Materials Database"}, "values": {"plasma_frequency_eV": 1.79, "rms_fermi_velocity_1e5_m_per_s": 1.22, "resistivity_times_mean_free_path_1e-16_ohm_m2": 20.9}, "ground_state": {"method": "r²SCAN", "program": "dft", "energy_above_hull_meV_per_atom": 41, "magnetic_order": "antiferromagnetic", "kind_of_order_is_decided_in_this_method": false}, "notes_on_the_results": {"notes": ["On their own k-mesh, these sums have 1.43 states per eV and atom at the Fermi level.", "The remaining notes are on the crystal's structure and ground state.", "The magnetic order is undecided, since the lowest states are too close to rank with confidence.", "In its magnetic order, a distortion strains the crystal by up to 0.2% and shifts atoms by up to 0.03 Å, which is averaged out in the structure that is given."]}, "run_times": {"this_property": ["r²SCAN single point with band energies, 14 runs (16 atoms, 7×7×7 k-mesh, spin-polarised): from 29 s (bands at 56 k-points) to 2.1 min (bands at 522 k-points) on 16 vCPUs, summing to 18 min.", "BoltzTraP2, band interpolation and Boltzmann transport, 5 runs (16 atoms, 24 bands): from 6 s (125 irreducible k-points) to 42 s (2,613 irreducible k-points) on 4 vCPUs (AMD EPYC), summing to 79 s.", "Together these used 4.8 vCPU-hours."]}}